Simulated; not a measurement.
{"formula": "VTe4", "space_group": "P4/nbm", "property": "band gap", "method": {"name": "HSE06, without phonons or spin–orbit coupling", "program": "dft", "known_error": "In our tests HSE06 left no gap in two magnets that are measured to have one of about 1 eV or more."}, "notes": ["The calculation keeps the crystal's symmetry, so it could miss a gap that needs orbitals or charges to order, or atoms to pair.", "The remaining notes are on the crystal's structure and ground state.", "r²SCAN+rVV10 can give a metal moments that are too large, or that the real one lacks, and can choose the wrong order."], "caution": "The crystal's structure or ground state is in some doubt; see the notes after the results.", "values": {"band_gap_eV": 0.0}, "structure": {"origin_choice": 2, "cell": {"a": 6.281, "c": 7.194}, "sites": [["V", "2a", 0.25, 0.25, 0], ["Te", "8m", 0.0892, 0.9108, 0.2293]], "relaxed_in": "r²SCAN+rVV10", "starting_structure": "a calculated one from the Alexandria database"}, "ground_state": {"method": "r²SCAN+rVV10", "program": "dft", "energy_above_hull_meV_per_atom": 112, "band_gap_eV": 0.0, "band_gap_with_spin_orbit_eV": 0.0, "magnetic_order": "antiferromagnetic", "kind_of_order_is_decided_in_this_method": false}, "notes_on_the_results": {"notes": ["The remaining notes are on the crystal's structure and ground state.", "Another structure of this formula, one built by analogy in space group P4/mcc, lies 25 meV per atom below the crystal.", "The magnetic order is undecided, since the lowest states are too close to rank with confidence."]}, "run_times": {"this_property": ["HSE06 single point with band energies (20 atoms, 36 k-points, bands at 5 k-points, spin-polarised): 67 s on 32 vCPUs (AMD EPYC).", "PBEsol+U single point, 8 runs (20 atoms, 9 k-points, spin-polarised): 10 to 12 s each on 4 vCPUs (AMD EPYC), summing to 90 s.", "PBEsol+U search for the lowest filling of the orbitals (20 atoms, 9 k-points, spin-polarised, light settings): 99 s on 4 vCPUs (AMD EPYC).", "HSE06 single point (20 atoms, 36 k-points, spin-polarised): 43 s on 32 vCPUs (AMD EPYC).", "Together these used 71 vCPU-minutes."]}}